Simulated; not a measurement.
{"conductor": "ZrN (rock salt)", "boundary": "Σ9 (221)[1-10] symmetric tilt boundary", "disorientation_deg": 38.9, "series": ["The resistance of grain boundaries in ZrN (rock salt): symmetric tilt about [1-10]", "The resistance of grain boundaries in ZrN (rock salt): the misorientation of the (114) twin, on other planes through [1-10]", "The resistance of the Σ9 (221)[1-10] symmetric tilt boundary in cubic conductors"], "method": "Landauer transmission at zero bias between two semi-infinite perfect crystals, from plane-wave PAW DFT in our DFT code, in r²SCAN, PBEsol and LAK (the meta-GGA of Lebeda, Aschebrock and Kümmel), all on one structure. The junction's potential comes from a slab of 130 atoms, with about 15 Å or more of each crystal, k-points that span 57 Å or more, Fermi–Dirac occupations at 300 K and no search for lower electronic states. Each crystal's potential comes from a bulk run of its own. The plane waves fade out smoothly around 510 eV in r²SCAN, 480 eV in PBEsol and 570 eV in LAK. The conductance per area, G, is averaged over the electrons' energies at 300 K, with the atoms at rest, and is summed over 299 inequivalent k-points in r²SCAN, which the program refined. With G₁ and G₂ the perfect crystals' ballistic conductances, the specific resistance is 1/G − (1/G₁ + 1/G₂)/2, a formula that takes the arriving electrons' directions to be randomised. 1 fΩ m² is 10⁻¹⁵ Ω m². In r²SCAN, PBEsol and LAK we left out the program's second self-consistent run, at 300 K and on refined k-points.", "structure_found_by": "The clean boundary is flat, ordered and at 0 K. 4,340 trials on interatomic potentials, ranked by the learned potential PET-MAD, proposed its forms, at the crystal's own composition. r²SCAN relaxed the best in a periodic bicrystal, whose boundaries are about 14 Å apart, and this is the lowest that ended soundly, or the simplest that ties with it. It was then set between two perfect crystals at r²SCAN's lattice, which were held at the offset of that bicrystal's grains, and r²SCAN relaxed the 20 Å between them again, in a slab with about 7 Å or more of each.", "tests": "On 15 ordered grain boundaries in 11 conductors, 25 Å of each crystal in the slab changed the resistance by at most 0.5%. Relaxing a region about 10 Å thicker around each of those boundaries changed its resistance by at most 2%. As a second code, SIESTA with TBtrans repeated 200 of our smaller ordered boundaries in PBEsol, on the same structures and by the same formula. Of those, 95 had a guest, and 183 were drawn at random. It gave no result on 2 more. Our DFT code's whole resistance differed from SIESTA's by a median 1.3%, and by at most 20%.", "lab_check": "We found no usable measurement of the resistance of a boundary or fault in such a compound. On elemental metals' clean boundaries this method missed its lab check, as in earlier studies, since real polycrystals resisted up to several times as much.", "doubts": ["Some of these results are doubtful; see the notes after them."], "results": {"r²SCAN": {"specific_resistance_fOhm_m2": 1.75, "conductance_per_fOhm_m2": 0.3816, "perfect_crystal's_ballistic_conductance_per_fOhm_m2": 1.15, "percent_of_channels_reflected": 66.9, "program's_estimate_of_the_k_sum's_error_in_the_conductance_percent": 0.8}, "PBEsol": {"specific_resistance_fOhm_m2": 1.64, "conductance_per_fOhm_m2": 0.3987, "perfect_crystal's_ballistic_conductance_per_fOhm_m2": 1.16, "percent_of_channels_reflected": 65.5, "program's_estimate_of_the_k_sum's_error_in_the_conductance_percent": 0.7}, "LAK": {"specific_resistance_fOhm_m2": 1.81, "conductance_per_fOhm_m2": 0.3737, "perfect_crystal's_ballistic_conductance_per_fOhm_m2": 1.15, "percent_of_channels_reflected": 67.6, "program's_estimate_of_the_k_sum's_error_in_the_conductance_percent": 0.7}}, "range_across_methods_as_percent_of_their_mean": 9.5, "resistivity_that_one_such_boundary_across_a_line_every_10_nm_would_add_uOhm_cm": {"r²SCAN": 17.5, "PBEsol": 16.4, "LAK": 18.1}, "copper_calculated_likewise": {"boundary": "Σ5 (210)[001] symmetric tilt boundary", "specific_resistance_fOhm_m2": {"r²SCAN": 0.142, "PBEsol": 0.14, "LAK": 0.146}, "this_boundary's_over_that": {"r²SCAN": 12, "PBEsol": 12, "LAK": 12}}, "the_boundary": {"about": "In r²SCAN, for the clean boundary in the periodic bicrystal. A bond joins unlike atoms within 2.87 Å. An atom is disturbed if its neighbours lie, as a root mean square, over a tenth of the shortest bond from their places in either grain.", "lattice_constants_A": [4.586, 4.586, 4.586], "energy_J_m2": 2.142, "excess_volume_A3_per_A2": 0.57, "repeat's_area_A2": 31.5, "the_boundary's_plane_is": "no mirror or glide plane", "disturbed_atoms_per_nm2": 50.7, "net_bonds_missing_per_nm2": 15.9, "shortest_distances_A": {"bicrystal": {"N–N": 2.85, "N–Zr": 2.12, "Zr–Zr": 2.95}, "bulk": {"N–N": 3.24, "N–Zr": 2.29, "Zr–Zr": 3.24}}}, "its_electrons": {"method": "r²SCAN", "percent_reflected_at_0.15_eV_below_the_Fermi_level_at_it_and_0.15_eV_above": [67, 67, 67], "least_and_most_Bader_charge_e": {"between_the_crystals": {"N": [-2.01, -1.75], "Zr": [1.3, 2.13]}, "in_the_lower_crystal": {"N": -1.98, "Zr": 1.99}}}, "structure": {"repeat_in_the_plane_A": [[3.2427, 0.0, 0.0], [0.0, 9.7281, 0.0]], "lower_crystal": {"fills_the_heights_below_A": 3.625, "vectors_A": [[-3.2427, 0.0, 0.0], [0.0, -9.7281, 0.0], [1.6214, 2.7023, 0.7643]], "atoms_A": [["Zr", 0.0, 8.833, 3.243], ["N", 0.0, 7.752, 7.065]]}, "atoms_between_A": [["N", 0.0, 6.674, 4.001], ["Zr", 1.621, 1.809, 3.988], ["N", 1.621, 9.386, 4.769], ["Zr", 0.0, 4.511, 4.769], ["N", 0.0, 2.345, 5.528], ["Zr", 1.621, 7.208, 5.518], ["N", 1.621, 5.042, 6.292], ["Zr", 0.0, 0.189, 6.298], ["N", 0.0, 7.74, 7.045], ["Zr", 1.621, 2.883, 7.088], ["Zr", 0.0, 5.577, 7.802], ["N", 1.621, 0.737, 7.846], ["Zr", 1.621, 8.309, 8.559], ["N", 0.0, 3.445, 8.631], ["N", 1.621, 6.12, 9.318], ["Zr", 0.0, 1.295, 9.366], ["N", 0.0, 8.829, 10.074], ["Zr", 1.621, 3.939, 10.175], ["Zr", 0.0, 6.688, 10.902], ["N", 1.621, 1.821, 10.982], ["Zr", 1.621, 9.332, 11.566], ["N", 0.0, 4.532, 11.618], ["N", 1.621, 7.255, 12.203], ["Zr", 0.0, 2.352, 12.73], ["N", 0.0, 0.14, 13.063], ["Zr", 1.621, 5.098, 13.109], ["N", 0.0, 4.176, 14.446], ["Zr", 1.621, 9.242, 14.512], ["N", 1.621, 1.443, 15.387], ["Zr", 0.0, 6.375, 15.462], ["Zr", 1.621, 3.572, 15.887], ["N", 0.0, 8.538, 15.989], ["Zr", 0.0, 0.904, 16.818], ["N", 1.621, 5.714, 16.86], ["N", 0.0, 3.076, 17.53], ["Zr", 1.621, 7.965, 17.546], ["Zr", 0.0, 5.229, 18.337], ["N", 1.621, 0.388, 18.362], ["Zr", 1.621, 2.526, 19.102], ["N", 0.0, 7.391, 19.12], ["N", 1.621, 4.678, 19.858], ["Zr", 0.0, 9.541, 19.873], ["N", 0.0, 1.97, 20.621], ["Zr", 1.621, 6.828, 20.652], ["N", 1.621, 8.998, 21.397], ["Zr", 0.0, 4.134, 21.399], ["N", 0.0, 6.307, 22.168], ["Zr", 1.621, 1.447, 22.162], ["N", 1.621, 3.604, 22.927], ["Zr", 0.0, 8.468, 22.934]], "upper_crystal": {"fills_the_heights_above_A": 23.305, "vectors_A": [[3.2427, 0.0, 0.0], [0.0, 9.7281, 0.0], [-1.6214, -2.7023, 0.7643]], "atoms_A": [["Zr", 0.0, 0.895, 16.808], ["N", 0.0, 1.976, 20.63]]}}, "notes_on_the_results": {"doubts": ["In the transmission's longer slab r²SCAN leaves a force of 0.13 eV/Å on a relaxed atom."]}, "run_times": ["r²SCAN relaxation between two leads, in our DFT code (86 atoms): 14 s on one H100.", "r²SCAN transmission in our DFT code (130 atoms): 65 s on one H100.", "PBEsol transmission in our DFT code (130 atoms): 73 s on one H100.", "LAK transmission in our DFT code (130 atoms): 85 s on one H100."]}